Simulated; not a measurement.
{"formula": "SnO2", "space_group": "P4_2/mnm", "property": "orbital make-up of the electronic states", "method": {"name": "r²SCAN, with Löwdin's projections of the states", "program": "our DFT code", "known_error": "In our tests on 61 crystals, our DFT code and VASP agreed within 0.05 eV on a centre and 1 point on a share nine times in ten, but another choice of orbitals often changes a share by 10 to 60% of itself, and typically moves a centre by 0.1 eV, or by 0.3 for an early metal's d and 0.7 for a metal's p."}, "notes": ["Our DFT code projects the states on free atoms' orbitals, made orthogonal by Löwdin's method, and our own script averages over energy, so counts and shares are approximate.", "A shell's centre is the mean energy of the middle 80% of its filled states, over all its element's atoms, and its marks are the means around their 10% and 90% points. Its count includes its share of the bonds, so a formally empty shell has one too.", "What a shell has below the lowest energy that is counted, as in the 2s bands of N, O and F, is left out, so its count can be short.", "Energies are from the valence-band top, and states are counted down to −12 eV, or −17 for Sn 5s. A shell may have gaps between its marks, so its centre is a mean and needn't be a level. Weight in a distant band can pull a mark far out, and the centre too.", "The shares of the highest filled and the lowest empty state are means over any states that are degenerate with them. Those within 0.3 eV can differ, since a flatter band nearby can outweigh that state.", "The rest of the states lies in shells that aren't named, such as most elements' outer s, or in no orbital, as between the atoms.", "These states are calculated without spin–orbit coupling, which would split Sn 5p.", "The remaining notes are on the crystal's structure and ground state.", "The gap of an oxide of Zn, Cd, In or tetravalent Sn in r²SCAN is often half the real one."], "values": {"filled_shells": {"Sn 5s": {"electrons_per_atom": 0.6, "centre_eV": -6.66, "lower_mark_eV": -8.2, "upper_mark_eV": -4.5}, "Sn 5p": {"electrons_per_atom": 0.9, "centre_eV": -3.89, "lower_mark_eV": -5.6, "upper_mark_eV": -2.2}, "O 2p": {"electrons_per_atom": 5.0, "centre_eV": -2.45, "lower_mark_eV": -5.8, "upper_mark_eV": -0.8}}, "shares_within_0.3_eV_of_the_valence_band_top_percent": {"O 2p": 99, "Sn 5p": 1, "the rest": 1}, "shares_within_0.3_eV_of_the_conduction_band_bottom_percent": {"Sn 5s": 63, "O 2p": 7, "Sn 5p": 1, "the rest": 29}, "shares_of_the_highest_filled_state_percent": {"O 2p": 100}, "shares_of_the_lowest_empty_state_percent": {"Sn 5s": 68, "O 2p": 2, "the rest": 30}}, "structure": {"cell": {"a": 4.76, "c": 3.201}, "sites": [["Sn", "2a", 0, 0, 0], ["O", "4f", 0.3059, 0.3059, 0]], "relaxed_in": "r²SCAN", "starting_structure": "a calculated one from the Materials Project"}, "ground_state": {"method": "r²SCAN", "program": "our DFT code", "energy_above_hull_meV_per_atom": 0, "magnetic_order": "none"}, "notes_on_the_results": {"notes": ["The remaining notes are on the crystal's structure and ground state.", "The crystal's relaxation began in space group Pnnm with 6 atoms in the primitive cell, and ended within 0.03 Å of the higher symmetry of space group P4_2/mnm."]}, "run_times": {"this_property": ["Our DFT code, r²SCAN single point with density of states (6 atoms, 288 k-points, 2,448-point k-mesh for the density of states): 10 s on 4 vCPUs (AMD EPYC)."]}}